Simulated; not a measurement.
{"formula": "Sr3Ag3Ga", "space_group": "C2/m", "property": "plasma frequency and Fermi velocity", "method": {"name": "r²SCAN", "program": "The DFT code and BoltzTraP2 26.3.1", "known_error": "In our tests on 28 metals, its plasma frequencies missed the measured ones by 13% in the median and were mostly too high, most of all in the magnets Fe and FeSn, at 1.7 and 2.6 times the measured."}, "notes": ["BoltzTraP2 interpolated the bands from 1009 irreducible k-points. The sums over the Fermi surface are at 300 K, without spin–orbit coupling. The plasma frequency is Drude's, unscreened. All electrons are taken to have one mean free path λ, which isn't calculated. Correlations that make electrons heavier are left out."], "values": {"plasma_frequency_eV": 2.77, "rms_fermi_velocity_1e5_m_per_s": 3.6, "resistivity_times_mean_free_path_1e-16_ohm_m2": 26.2, "lowest_plasma_frequency_eV": 2.04, "highest_plasma_frequency_eV": 3.18, "resistivity_times_mean_free_path_along_best_axis_1e-16_ohm_m2": 20.9, "resistivity_times_mean_free_path_along_worst_axis_1e-16_ohm_m2": 42.1}, "structure": {"cell": {"a": 11.596, "b": 4.657, "c": 15.953, "beta": 110.12}, "sites": [["Sr", "4i", 0.0376, 0, 0.3908], ["Sr", "4i", 0.1034, 0, 0.9211], ["Sr", "4i", 0.2529, 0, 0.2375], ["Ag", "4i", 0.3534, 0, 0.4587], ["Ag", "4i", 0.3956, 0, 0.9201], ["Ag", "4i", 0.4479, 0, 0.7586], ["Ga", "4i", 0.2502, 0, 0.5993]], "relaxed_in": "r²SCAN", "starting_structure": "a calculated one from the Alexandria database"}, "ground_state": {"method": "r²SCAN", "program": "dft", "energy_above_hull_meV_per_atom": 42, "magnetic_order": "none"}, "notes_on_the_results": {"notes": ["The plasma frequency is 3.18 eV at 9° from the normal to the ab plane, 2.95 along b and 2.04 at 9° from a, with a root mean square of 2.77. On their own k-mesh, these sums have 0.65 states per eV and atom at the Fermi level.", "The resistivity times λ is 20.9 × 10⁻¹⁶ Ω m² at 11° from the normal to the ab plane, 23.5 along b and 42.1 at 11° from a, with a harmonic mean of 26.2."]}, "run_times": {"this_property": ["r²SCAN single point with band energies, 8 runs (14 atoms, 120 k-points): from 10 s (bands at 64 k-points) to 93 s (bands at 320 k-points) on 16 vCPUs, summing to 5.5 min.", "BoltzTraP2, band interpolation and Boltzmann transport, 4 runs (14 atoms, 9 bands): from 2 s (64 irreducible k-points) to 6 s (1,009 irreducible k-points) on 4 vCPUs (Intel Xeon), summing to 13 s.", "Together these used 90 vCPU-minutes."]}}